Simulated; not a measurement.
{"formula": "Cu2C2N3H2Cl2", "space_group": "Imma", "property": "Bader charges", "method": {"name": "r²SCAN, with Bader's analysis of the density", "program": "our DFT code", "known_error": "In our tests on over 100 crystals, our DFT code's and VASP's mean charges of an element differed by 0.01 e in the median, and by about 0.3 e at most, in perchlorates, where our DFT code's match a calculation with all the electrons."}, "notes": ["Sites are numbered by element in the order of the structure's list, and are given only where an element's atoms differ by 0.05 e or more.", "A Bader charge is not an oxidation state: in a salt it's usually smaller, and in an alloy it also counts how the atoms share the space.", "Our own script averages the atoms' charges, and gives any maximum of the density on a bond between two like atoms of a non-metal or metalloid to those atoms.", "Electrons between the atoms, as in an electride, count as an atom's unless the density has a maximum there.", "The remaining notes are on the crystal's structure and ground state.", "r²SCAN binds monovalent Cu in halides too weakly against divalent Cu and the metal, by 0.3 to 0.5 eV for each Cu atom in our tests against measurement. So it makes the real CuCl, CuBr and CuI unstable, and halides with less Cu too stable.", "Without a U, r²SCAN can turn an insulating salt or complex with moments into a metal.", "r²SCAN can give a metal moments that are too large, or that the real one lacks, and can choose the wrong order."], "caution": "The crystal's structure or ground state is in some doubt; see the notes after the results.", "structure": {"cell": {"a": 6.732, "b": 7.097, "c": 12.119}, "sites": [["Cu", "4c", 0.25, 0.25, 0.25], ["Cu", "4e", 0, 0.25, 0.7174], ["C", "8i", 0.1574, 0.25, 0.4898], ["N", "4e", 0, 0.25, 0.5586], ["N", "8i", 0.1011, 0.25, 0.3854], ["H", "8i", 0.19, 0.25, 0.9839], ["Cl", "8h", 0, 0.0035, 0.1738]], "relaxed_in": "r²SCAN", "starting_structure": "a measured one from the Crystallography Open Database"}, "values": {"mean_charges_e": {"Cu": 0.88, "C": 1.09, "N": -0.99, "H": 0.15, "Cl": -0.63}, "charges_of_unlike_sites_e": {"Cu1": 1.05, "Cu2": 0.71, "N1": -1.31, "N2": -0.83}, "mean_basin_volumes_Å3": {"Cu": 13.2, "C": 8.4, "N": 12.1, "H": 5.6, "Cl": 27.1}}, "ground_state": {"method": "r²SCAN", "program": "our DFT code", "energy_above_hull_meV_per_atom": 150, "magnetic_order": "ferromagnetic", "kind_of_order_is_decided_in_this_method": false}, "notes_on_the_results": {"notes": ["The remaining notes are on the crystal's structure and ground state.", "The magnetic order is undecided, since the lowest states are too close to rank with confidence."]}, "run_times": {"this_property": ["Our DFT code, r²SCAN single point with Bader charges (22 atoms, 300 k-points, spin-polarised): 36 s on 16 vCPUs (AMD EPYC)."]}}